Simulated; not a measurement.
{"formula": "Sr4Nb3O10(PO4)", "space_group": "P1", "property": "electric field gradients and quadrupole couplings", "method": {"name": "r²SCAN", "program": "dft", "known_error": "In our tests on 74 crystals, 83 quadrupole couplings of various elements lay typically 10% from the measured ones, and within 25% four times in five, though small ones can be far off."}, "notes": ["The gradients are for atoms at rest. Vzz is the tensor's principal value of largest size. A coupling is the size of eQVzz/h, for the isotope's tabulated quadrupole moment Q (Stone, IAEA, INDC(NDS)-0833, 2021). A site's number counts its element's sites in the structure's order.", "The remaining notes are on the crystal's structure and ground state.", "The gap in r²SCAN is typically 20 to 30% too narrow, by our tests."], "caution": "Some of these results are doubtful; see the notes after them.", "values": {"sites": {"Sr1": {"Vzz_1e21_V_per_m2": 3.8, "asymmetry": 0.12, "isotope": "87Sr", "quadrupole_coupling_size_MHz": 28.0, "highest_NQR_line_MHz": 4.66}, "Sr2": {"Vzz_1e21_V_per_m2": 4.34, "asymmetry": 0.36, "isotope": "87Sr", "quadrupole_coupling_size_MHz": 32.0, "highest_NQR_line_MHz": 5.28}, "Sr3": {"Vzz_1e21_V_per_m2": 9.13, "asymmetry": 0.94, "isotope": "87Sr", "quadrupole_coupling_size_MHz": 67.4, "highest_NQR_line_MHz": 10.4}, "Sr4": {"Vzz_1e21_V_per_m2": 9.29, "asymmetry": 0.63, "isotope": "87Sr", "quadrupole_coupling_size_MHz": 68.5, "highest_NQR_line_MHz": 11.0}, "Nb1": {"Vzz_1e21_V_per_m2": -8.77, "asymmetry": 0.68, "Vzz_axis": "towards a neighbouring O", "isotope": "93Nb", "quadrupole_coupling_size_MHz": 67.9, "highest_NQR_line_MHz": 10.9}, "Nb2": {"Vzz_1e21_V_per_m2": -11.6, "asymmetry": 0.35, "Vzz_axis": "towards a neighbouring O", "isotope": "93Nb", "quadrupole_coupling_size_MHz": 89.9, "highest_NQR_line_MHz": 14.8}, "Nb3": {"Vzz_1e21_V_per_m2": 5.54, "asymmetry": 0.83, "Vzz_axis": "at 76° to its shortest bond (to O)", "isotope": "93Nb", "quadrupole_coupling_size_MHz": 42.9, "highest_NQR_line_MHz": 6.73}, "P": {"Vzz_1e21_V_per_m2": 3.19, "asymmetry": 0.61}, "O1": {"Vzz_1e21_V_per_m2": 2.2, "asymmetry": 0.94, "isotope": "17O", "quadrupole_coupling_size_MHz": 1.36, "highest_NQR_line_MHz": 0.364}, "O2": {"Vzz_1e21_V_per_m2": 2.22, "asymmetry": 0.89, "isotope": "17O", "quadrupole_coupling_size_MHz": 1.37, "highest_NQR_line_MHz": 0.37}, "O3": {"Vzz_1e21_V_per_m2": 2.98, "asymmetry": 0.31, "isotope": "17O", "quadrupole_coupling_size_MHz": 1.84, "highest_NQR_line_MHz": 0.543}, "O4": {"Vzz_1e21_V_per_m2": 8.24, "asymmetry": 0.08, "isotope": "17O", "quadrupole_coupling_size_MHz": 5.1, "highest_NQR_line_MHz": 1.53}, "O5": {"Vzz_1e21_V_per_m2": 9.43, "asymmetry": 0.37, "isotope": "17O", "quadrupole_coupling_size_MHz": 5.83, "highest_NQR_line_MHz": 1.71}, "O6": {"Vzz_1e21_V_per_m2": 9.99, "asymmetry": 0.2, "isotope": "17O", "quadrupole_coupling_size_MHz": 6.18, "highest_NQR_line_MHz": 1.84}, "O7": {"Vzz_1e21_V_per_m2": -3.51, "asymmetry": 0.42, "isotope": "17O", "quadrupole_coupling_size_MHz": 2.17, "highest_NQR_line_MHz": 0.631}, "O8": {"Vzz_1e21_V_per_m2": 2.24, "asymmetry": 0.58, "isotope": "17O", "quadrupole_coupling_size_MHz": 1.38, "highest_NQR_line_MHz": 0.392}, "O9": {"Vzz_1e21_V_per_m2": -1.88, "asymmetry": 0.98, "isotope": "17O", "quadrupole_coupling_size_MHz": 1.17, "highest_NQR_line_MHz": 0.31}, "O10": {"Vzz_1e21_V_per_m2": -1.54, "asymmetry": 0.61, "isotope": "17O", "quadrupole_coupling_size_MHz": 0.956, "highest_NQR_line_MHz": 0.27}, "O11": {"Vzz_1e21_V_per_m2": -1.63, "asymmetry": 0.9, "isotope": "17O", "quadrupole_coupling_size_MHz": 1.01, "highest_NQR_line_MHz": 0.271}, "O12": {"Vzz_1e21_V_per_m2": -2.36, "asymmetry": 0.27, "isotope": "17O", "quadrupole_coupling_size_MHz": 1.46, "highest_NQR_line_MHz": 0.431}, "O13": {"Vzz_1e21_V_per_m2": -1.84, "asymmetry": 0.92, "isotope": "17O", "quadrupole_coupling_size_MHz": 1.14, "highest_NQR_line_MHz": 0.306}, "O14": {"Vzz_1e21_V_per_m2": 6.59, "asymmetry": 0.63, "isotope": "17O", "quadrupole_coupling_size_MHz": 4.08, "highest_NQR_line_MHz": 1.15}}}, "structure": {"cell": {"a": 4.076, "b": 5.677, "c": 13.172, "alpha": 95.17, "beta": 97.86, "gamma": 90.86}, "sites": [["Sr", "1a", 0, 0, 0], ["Sr", "1a", 0.1243, 0.5547, 0.2395], ["Sr", "1a", 0.2795, 0.0986, 0.5545], ["Sr", "1a", 0.8259, 0.6455, 0.7341], ["Nb", "1a", 0.5157, 0.4925, 0.0152], ["Nb", "1a", 0.6071, 0.0441, 0.2371], ["Nb", "1a", 0.7543, 0.5875, 0.4594], ["P", "1a", 0.2827, 0.1393, 0.7929], ["O", "1a", 0.0474, 0.4723, 0.027], ["O", "1a", 0.1327, 0.0244, 0.2225], ["O", "1a", 0.2208, 0.5827, 0.4385], ["O", "1a", 0.3169, 0.3544, 0.7313], ["O", "1a", 0.3655, 0.9166, 0.7264], ["O", "1a", 0.4671, 0.1961, 0.9069], ["O", "1a", 0.5308, 0.6981, 0.9185], ["O", "1a", 0.5932, 0.2045, 0.1085], ["O", "1a", 0.5918, 0.7195, 0.1338], ["O", "1a", 0.6673, 0.3316, 0.32], ["O", "1a", 0.6811, 0.8179, 0.3364], ["O", "1a", 0.7689, 0.3537, 0.5476], ["O", "1a", 0.7776, 0.8384, 0.5575], ["O", "1a", 0.9336, 0.0892, 0.8139]], "relaxed_in": "r²SCAN", "starting_structure": "a calculated one from the Alexandria database"}, "ground_state": {"method": "r²SCAN", "program": "dft", "energy_above_hull_meV_per_atom": 63, "magnetic_order": "none"}, "notes_on_the_results": {"notes": ["By Löwdin's projections, Nb1's d orbitals hold 3.09 electrons, and dxy + dx²−y² − (dxz + dyz)/2 − dz² is −0.15, with z along the axis of Vzz; Nb2's d orbitals hold 3.07 electrons, and dxy + dx²−y² − (dxz + dyz)/2 − dz² is −0.08, with z along the axis of Vzz; Nb3's d orbitals hold 3.08 electrons, and dxy + dx²−y² − (dxz + dyz)/2 − dz² is +0.09, with z along the axis of Vzz. These counts move charge from anions to cations, so they compare only between sites with like neighbours, and to about 0.03 electron. A positive imbalance makes Vzz more positive, but uneven p orbitals, which aren't counted, often outweigh it.", "Where the asymmetry is near 1, Vzz's sign and axis say little."]}, "run_times": {"this_property": ["r²SCAN single point with electric field gradients (22 atoms, 140 k-points): 26 s on 16 vCPUs (AMD EPYC).", "r²SCAN single point (22 atoms, 140 k-points): 29 s on 16 vCPUs (AMD EPYC).", "Together these used 15 vCPU-minutes."]}}